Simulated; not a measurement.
{"formula": "KMoO2(PO4)", "space_group": "Fddd", "property": "effective masses", "method": {"name": "r²SCAN without spin–orbit coupling or phonons, as the bare bands' conductivity masses, averaged over each edge's carriers at 300 K", "program": "The DFT code and BoltzTraP2 26.3.1"}, "notes": ["A carrier's mass is the harmonic mean over directions.", "The distance to the next band is the least at one k-point, among the states within 0.1 eV of the edge.", "A density-of-states mass gives the effective density of states at 300 K, and can lie under the conductivity mass where a band isn't parabolic.", "The remaining notes are on the crystal's structure and ground state.", "In a wide-gap oxide of Ti, V, Nb, Ta, Mo or W, the gap in r²SCAN is typically 0 to 15% below the measured edge of absorption, by our tests."], "caution": "Some of these results are doubtful; see the notes after them.", "structure": {"origin_choice": 2, "cell": {"a": 11.142, "b": 12.373, "c": 15.503}, "sites": [["K", "16e", 0.3444, 0.125, 0.125], ["Mo", "16f", 0.125, 0.4029, 0.125], ["P", "16g", 0.125, 0.125, 0.4908], ["O", "32h", 0.0337, 0.0683, 0.4294], ["O", "32h", 0.0627, 0.0387, 0.7061], ["O", "32h", 0.0781, 0.3158, 0.2027]], "relaxed_in": "r²SCAN", "starting_structure": "a calculated one from the Materials Project"}, "values": {"electron_mass_mₑ": 4.8, "electron_masses_by_direction_mₑ": {"along a": 2.1, "along c": 12, "along b": 13}, "electron_density_of_states_mass_mₑ": 6.4, "effective_density_of_conduction_states_at_300_K_per_cm3": 4e+20, "conduction_bottom_at": "Γ", "distance_to_the_next_conduction_band_eV": 0.0, "hole_mass_mₑ": 7.4, "hole_masses_by_direction_mₑ": {"along c": 5.6, "along a": 7.8, "along b": 10}, "hole_density_of_states_mass_mₑ": 5.2, "effective_density_of_valence_states_at_300_K_per_cm3": 3e+20, "valence_top_at": "Γ", "distance_to_the_next_valence_band_eV": 0.0}, "ground_state": {"method": "r²SCAN", "program": "dft", "energy_above_hull_meV_per_atom": 0, "magnetic_order": "none"}, "notes_on_the_results": {"on_the_method": {"known_error": "We have no test on bands as narrow as its electrons' and holes', whose masses depend strongly on the functional, and whose real carriers often hop as small polarons."}}, "run_times": {"this_property": ["r²SCAN single point with band energies, 5 runs (36 atoms, 16 k-points): from 13 s (bands at 27 k-points) to 83 s (bands at 320 k-points) on 16 vCPUs (AMD EPYC), summing to 4.5 min.", "BoltzTraP2, band interpolation and Boltzmann transport (36 atoms, 11 bands, 356 irreducible k-points): 6 s on 4 vCPUs (AMD EPYC).", "Together these used 73 vCPU-minutes."]}}